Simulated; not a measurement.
{"step": "SiCl3* → SiCl2* + Cl*", "face": "Ru(0001)", "about": "Part of a network of reactions for the thermal atomic layer deposition of Ru on itself. The slab was cut from the crystal at rev-vdW-DF2's lattice (a = 2.711, c = 4.276 Å), and is 6.4 Å thick, with its lowest 50% of atoms held. In rev-vdW-DF2's tests of this slab with Cl, CO and an adatom, a finer k-mesh than the energies' moved an energy of adsorption by up to 0.01 eV (0.5%), a wider cell (where the site was the same) by 0.01 eV (0.6%), and more held layers by 0.07 eV (3.3%), where the percentages are of those energies' mean size.", "method": "Plane-wave PAW DFT in our DFT code. rev-vdW-DF2 made the structures and vibrations, from starts that learned potentials proposed, and r²SCAN+rVV10, optB88-vdW and RPBE are single points on those structures. optB88-vdW is close kin to rev-vdW-DF2, so their agreement shows little, and RPBE has no dispersion, so it binds large fragments too weakly. A star marks what is adsorbed. Each fragment is alone in its cell on a clean face, where a film that grows is crowded and rough. Energies are electronic, with no zero-point energy unless they say so. The slab is Ru64, with its lowest 32 atoms held, in a cell of 1.02 nm² by 22.5 Å, with a dipole correction. Its k-mesh is 2×2 shifted for structures and 3×3 shifted for energies, which are extrapolated from a Gaussian smearing of 0.2 eV. Each energy had a search for lower electronic states. rev-vdW-DF2's also tested for a magnet, and the other methods have spin only where it found one. Wavenumbers are with the slab held still, so by the reduced mass the stretch of a bond to one of its atoms is too low, by up to about half where that atom is much the lighter. Reactants and products are each at their lowest found, and apart, from runs that aren't among those timed here. Atoms count as bonded within 1.22 times the sum of their covalent radii plus 0.1 Å, and hollows of different stacking aren't told apart.", "search": "The learned potential PET-MAD began 18 scans and 40 guesses with the bonds half made, and refined the lowest, which it also tried at 24 other places. Another learned potential climbed from 32 copies of the lowest tops. DFT tried 3 of the lowest paths, and a lower one may exist. Moves between sites and conformers are taken to be faster than the step. One calculator jumped between all these structures, which is the likely cause of any warning on its trajectory's energy.", "known_errors": ["Against 15 barriers of small molecules on Ru, Rh, Ir and NiAl, derived from measurements (three are those of functionals that match molecular beams, one of them RPBE), the mean absolute error was 0.41 eV (46% of the mean size) in rev-vdW-DF2, 0.50 (55%) in r²SCAN+rVV10, 0.35 (39%) in optB88-vdW and 0.16 (18%) in RPBE. On average rev-vdW-DF2 put the 7 from the gas 0.56 eV (77%) too low, the 5 splittings on the surface 0.29 eV (31%) too low and the 3 recombinations 0.28 eV (22%) too high. In rev-vdW-DF2, 29 differences between them of over 0.2 eV (0.87 on average) were 58% off, and 86% had the right sign. So rev-vdW-DF2 missed our pass mark (0.2 eV and 25%, with differences under 50% off and 85% right in sign). RPBE met it. Trends between faces are barely tested. No measured case had a halogen, a precursor or a large ligand, or was on Mo or a silicide.", "A random 162 steps were searched again on PET-MAD alone, about three times as hard and from another seed. In rev-vdW-DF2 its top was over 0.1 eV lower (about 14% of a typical barrier) in 24, and that much higher in 11. Only 10 of the lower ones were converged saddles that lead to the products, and those were at most 0.5 eV lower.", "As a test of the program alone, VASP made r²SCAN+rVV10 single points on the same structures for 1099 steps of smaller fragments without spin. Its barriers differed from our DFT code's by a mean 0.004 eV (0.6% of their mean size), and by at most 0.03."], "outcome": "The top is a saddle that was converged on DFT's forces, with a negative curvature along its mode. DFT relaxations from its two sides gave the structures before and after it. Those could stop at 0.05 eV/Å, so either may be a shelf and no true minimum.", "top_above_the_reactants_eV": {"rev-vdW-DF2": 0.13, "r²SCAN+rVV10": 0.17, "optB88-vdW": 0.15, "RPBE": 0.21, "range": "0.08 eV, 48% of their mean size (0.04 eV without RPBE)"}, "reaction_energy_eV": {"rev-vdW-DF2": -0.85, "r²SCAN+rVV10": -0.92, "optB88-vdW": -0.78, "RPBE": -0.76, "range": "0.16 eV, 19% of their mean size (0.14 eV without RPBE)", "signs": "agree"}, "rates": {"about": "By transition-state theory, at kT/h over the highest in free energy of the top and the two sides, with no tunnelling, diffusion or count of equivalent paths. Where two fragments meet, a constant is per site, and is to be multiplied by both coverages. The adsorbate's atoms vibrate harmonically on a rigid slab, with imaginary modes and those under 50 cm⁻¹ raised to that, which understates the entropy of what is loosely bound.", "°C": [200, 300, 400], "forward": {"rev-vdW-DF2_zero_point_change_to_the_top_eV": -0.02, "rev-vdW-DF2_prefactor_over_the_top_at_300_°C_per_s": "6.6e+12", "log10_rate_constant_per_s": {"rev-vdW-DF2": [11.6, 11.9, 12.0], "r²SCAN+rVV10": [11.2, 11.5, 11.7], "optB88-vdW": [11.4, 11.7, 11.9], "RPBE": [10.7, 11.1, 11.4], "range": [0.9, 0.8, 0.6], "range_without_RPBE": [0.4, 0.4, 0.3]}}, "backward": {"rev-vdW-DF2_zero_point_change_to_the_top_eV": -0.01, "rev-vdW-DF2_prefactor_over_the_top_at_300_°C_per_s": "7.1e+12", "log10_rate_constant_per_s": {"rev-vdW-DF2": [2.6, 4.4, 5.7], "r²SCAN+rVV10": [1.4, 3.4, 4.8], "optB88-vdW": [3.1, 4.9, 6.1], "RPBE": [2.6, 4.4, 5.7], "range": [1.7, 1.5, 1.3], "range_without_RPBE": [1.7, 1.5, 1.3]}}}, "in_rev-vdW-DF2": {"apart": {"SiCl3*": "Cl to 1 Ru (×2); Si to 1 Ru", "Cl*": "Cl to 3 Ru", "SiCl2*": "Cl to 1 Ru; Si to 3 Ru"}, "along_the_path": {"before": {"eV_against_the_top_on_the_structures_mesh": -0.13, "parting_Si2–Cl3_Å": 2.21, "bonded": "Cl to 1 Ru (×2); Si to 1 Ru"}, "top": {"eV_against_the_top_on_the_structures_mesh": 0.0, "parting_Si2–Cl3_Å": 2.55, "bonded": "Cl to 1 Ru; Si to 1 Ru; Cl to 2 Ru"}, "after": {"eV_against_the_top_on_the_structures_mesh": -0.95, "parting_Si2–Cl3_Å": 4.33, "bonded": "Cl to 1 Ru; Si to 3 Ru; Cl to 3 Ru"}}, "at_the_top": {"bonds_to_the_slab_Å": {"Cl1–Ru(s)": [2.59], "Si2–Ru(s)": [2.25], "Cl3–Ru(s)": [2.51, 2.61]}, "own_bonds_Å": {"Cl1–Si2": 2.17, "Si2–Cl3": 2.55, "Si2–Cl4": 2.06}, "bader_charge_e": -0.2, "bader_charges_e": {"Cl1": -0.66, "Si2": 1.68, "Cl3": -0.51, "Cl4": -0.71}, "work_function_eV": {"clean": 5.3, "with_it": 5.11}, "d_band_centre_of_the_bonded_atoms_when_clean_eV": -1.46, "largest_move_of_a_slab_atom_Å": 0.06, "wavenumbers_cm-1": "112i 40 51 69 95 121 138 162 214 242 397 554", "structure_Å": "Cl1 0.00 0.00 2.63; Si2 -1.04 1.85 2.18; Cl3 0.96 3.43 2.15; Cl4 -1.79 2.39 4.02; Ru(s) -0.10 -0.22 0.05; Ru(s) -1.51 2.15 0.00; Ru(s) 1.28 2.17 0.00; Ru(s) -0.11 4.50 0.03"}}, "run_times": ["a search for a fragment's poses with the learned potential PET-MAD (68 atoms): 341 s on 16 vCPUs (Intel Xeon).", "a search for a step's saddles with the learned potential PET-MAD (68 atoms): 334 s on 16 vCPUs (Intel Xeon).", "rev-vdW-DF2 search for a saddle and its ends in our DFT code, with the learned potential PET-MAD choosing the steps, 2 runs (68 atoms): 378 to 980 s each on 16 vCPUs (AMD EPYC, Intel Xeon).", "rev-vdW-DF2 relaxation of a slab in our DFT code (64 atoms): 29 s on 16 vCPUs (AMD EPYC).", "rev-vdW-DF2 single point on a slab in our DFT code, with a search for lower electronic states, 3 runs (64 to 68 atoms): 16 to 711 s each on 16 vCPUs (AMD EPYC, Intel Xeon).", "r²SCAN+rVV10 single point on a slab in our DFT code, with a search for lower electronic states, 2 runs (64 to 68 atoms): 130 to 159 s each on 16 vCPUs (AMD EPYC).", "optB88-vdW single point on a slab in our DFT code, with a search for lower electronic states, 2 runs (64 to 68 atoms): 32 to 63 s each on 16 vCPUs (AMD EPYC, Intel Xeon).", "RPBE single point on a slab in our DFT code, with a search for lower electronic states, 2 runs (64 to 68 atoms): 24 to 43 s each on 16 vCPUs (AMD EPYC).", "searches for saddles and their ends with a learned potential, and not DFT (68 atoms): 11 s on one shared H100.", "rev-vdW-DF2 force constants of an adsorbate by finite differences in our DFT code (68 atoms): 270 s on 16 vCPUs (AMD EPYC)."]}